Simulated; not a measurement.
{"formula": "CdRhF5", "space_group": "C2/c", "property": "relaxed structure and formation energy", "method": {"name": "r²SCAN", "program": "dft", "known_error": "On oxides and halides in our tests, it missed measured formation enthalpies by 0.07 eV per atom and volumes by 1% on average. Its competing phases and elements may have used any of our builds. Put on one zero, their energies agreed within 0.13 meV per atom in nine of ten, but about one magnetic run in fifty ended in another state."}, "notes": ["A learned potential took the relaxation's first steps, and DFT finished it. No distortion of lower symmetry was looked for, except any that an order of spins or orbitals brings, so the crystal may be unstable against one.", "The hull is built from a list of measured and predicted phases of these elements, in the same method. Most of those were relaxed by a learned potential and then loosely by DFT, which in a few left the potential's cell as it was.", "In our tests the cohesive energies of 22 transition metals missed by 0.4 eV per atom on average, and a compound carries its elements' errors in proportion.", "A label such as F1 counts that element's sites, in the structure's order.", "The formation energy is relative to hcp Cd, fcc Rh and F₂ molecules.", "Our list of phases has no other structure of this formula, so none was compared.", "In our tests on compounds of Rh, Ir, Pd, Pt or Au with oxygen or a halogen, the gap in r²SCAN was typically 30 to 50% narrower than HSE06's, which may itself be too wide."], "values": {"formation_energy_eV_per_atom": -2.053, "energy_above_hull_meV_per_atom": 51, "cohesive_energy_eV_per_atom": 3.61, "band_gap_eV": 1.31, "gap_is_direct": true, "least_direct_gap_eV": 1.31, "density_g_per_cm3": 5.14, "volume_Å3_per_atom": 14.31, "magnetic_order": "none", "dimensions_of_bonding": 3, "is_polar": false, "nearest_neighbours_Å": {"Rh–F": 1.96, "Cd–F": 2.15}, "neighbours": {"Cd": "7 F at 2.15 to 2.41 Å [distorted CdF₇ pentagonal bipyramid]", "Rh": "6 F (2 at 1.96, 2 at 1.98 and 2 at 1.99 Å) [RhF₆ octahedron, angles 79 to 101°]", "F1": "2 Rh at 1.99 Å (143° apart) and 1 Cd at 2.39 Å", "F2": "1 Rh at 1.98 Å and 2 Cd at 2.26 and 2.41 Å", "F3": "1 Rh at 1.96 Å and 1 Cd at 2.15 Å (Rh–F–Cd 166°)"}, "shortest_distances_of_other_pairs_Å": {"Cd–Rh": 3.56, "Rh–Rh": 3.77, "Cd–Cd": 3.8}, "lowest_mixture_of_other_formulas": [{"formula": "RhF3", "space_group": "R-3c", "share_of_atoms": 0.571, "formation_energy_eV_per_atom": -1.811, "structure_is_from": "the Materials Project"}, {"formula": "CdF2", "space_group": "Fm-3m", "share_of_atoms": 0.429, "formation_energy_eV_per_atom": -2.495, "structure_is_from": "the Materials Project"}], "energy_above_that_mixture_meV_per_atom": 51}, "structure": {"cell": {"a": 8.904, "b": 6.528, "c": 7.538, "beta": 113.87}, "sites": [["Cd", "4e", 0, 0.4622, 0.25], ["Rh", "4a", 0, 0, 0], ["F", "4e", 0, 0.0958, 0.25], ["F", "8f", 0.0297, 0.299, 0.9793], ["F", "8f", 0.2365, 0.0543, 0.6305]], "relaxed_in": "r²SCAN", "before_relaxation": {"source": "a calculated one from the Alexandria database", "space_group": "C2/c", "cell": {"a": 9.016, "b": 6.658, "c": 7.652, "beta": 113.88}, "sites": [["Cd", "4e", 0, 0.4667, 0.25], ["Rh", "4a", 0, 0, 0], ["F", "4e", 0, 0.0944, 0.25], ["F", "8f", 0.0321, 0.2982, 0.9822], ["F", "8f", 0.2364, 0.0594, 0.6322]]}}, "notes_on_the_results": {"notes": ["Through its 7 F, Cd shares edges with 2 Cd and 2 Rh, and corners with 4 Rh. Through its 6 F, Rh shares edges with 2 Cd, and corners with 4 Cd and 2 Rh (Rh–F–Rh 143°).", "No moments survive from a start with parallel spins.", "The band gap is direct, at the zone-boundary point k = (1, 0, 0). Here k is in the reciprocal axes of the conventional cell."]}, "run_times": {"relaxation_and_ground_state": ["The learned potential PET-MAD, first guess at the structure, which DFT may not use (14 atoms): 10 s on 4 vCPUs (AMD EPYC).", "r²SCAN single point, 2 runs (14 atoms): 16 s (48 k-points, spin-polarised) and 19 s (196 k-points) on 4 vCPUs (Intel Xeon).", "r²SCAN relaxation (14 atoms, 48 k-points, 6 steps): 19 s on 4 vCPUs (Intel Xeon).", "r²SCAN single point with band energies (14 atoms, 48 k-points, bands at 104 k-points): 14 s on 16 vCPUs (Intel Xeon).", "r²SCAN single point with band energies (14 atoms, 48 k-points, bands at 47 k-points): 16 s on 4 vCPUs (Intel Xeon).", "Together these used 9.1 vCPU-minutes."]}}